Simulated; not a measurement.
{"formula": "Ag6Ga2Sn", "space_group": "C2/c", "property": "orbital make-up of the electronic states", "method": {"name": "r²SCAN, with Löwdin's projections of the states", "program": "our DFT code", "known_error": "In our tests on 61 crystals, our DFT code and VASP agreed within 0.05 eV on a centre and 1 point on a share nine times in ten, but another choice of orbitals often changes a share by 10 to 60% of itself, and typically moves a centre by 0.1 eV, or by 0.3 for an early metal's d and 0.7 for a metal's p."}, "notes": ["Our DFT code projects the states on free atoms' orbitals, made orthogonal by Löwdin's method, and our own script averages over energy, so counts and shares are approximate.", "A shell's centre is the mean energy of the middle 80% of its filled states, over all its element's atoms, and its marks are the means around their 10% and 90% points. Its count includes its share of the bonds, so a formally empty shell has one too.", "Energies are from the Fermi level, and states are counted down to −12 eV, or −17 for Ga 4s, Ga 4p, Sn 5s and Sn 5p. A shell may have gaps between its marks, so its centre is a mean and needn't be a level. Weight in a distant band can pull a mark far out, and the centre too.", "Densities of states are of both spins, and are converged to about 5%, except beside narrow peaks and in dips. Those at the Fermi level are averaged over about 0.1 eV, so beside a steep edge they take in its tail.", "The rest of the states lies in shells that aren't named, such as most elements' outer s, or in no orbital, as between the atoms. Most metals' empty p shells aren't projected on, so their neighbours' counts and shares take in part of that weight.", "These states are calculated without spin–orbit coupling, which would split Sn 5p.", "The remaining notes are on the crystal's structure and ground state.", "r²SCAN puts grey tin, the reference for Sn, about 0.1 eV per atom too far below white tin, the metal (against the real difference in Mehl et al., arXiv:2010.07168). So a metal's formation energy can be about 0.1 eV too high for each Sn atom, as our fit to measured intermetallics also finds, with a wide scatter. That changes its energy above the hull only where elemental Sn is a competing phase."], "values": {"filled_shells": {"Ag 4d": {"electrons_per_atom": 9.8, "centre_eV": -5.15, "lower_mark_eV": -6.3, "upper_mark_eV": -3.9}, "Ga 4s": {"electrons_per_atom": 1.5, "centre_eV": -6.31, "lower_mark_eV": -8.9, "upper_mark_eV": -1.4}, "Ga 4p": {"electrons_per_atom": 2.5, "centre_eV": -3.36, "lower_mark_eV": -6.8, "upper_mark_eV": -0.5}, "Sn 5s": {"electrons_per_atom": 1.5, "centre_eV": -7.33, "lower_mark_eV": -10.2, "upper_mark_eV": -2.3}, "Sn 5p": {"electrons_per_atom": 2.7, "centre_eV": -3.42, "lower_mark_eV": -7.6, "upper_mark_eV": -0.7}}, "states_at_the_fermi_level_per_eV_per_atom": 0.26, "mean_states_per_eV_per_atom_in_ranges_from_the_fermi_level": {"−1.5 to 0 eV": 0.3, "−0.3 to 0 eV": 0.26, "0 to 0.3 eV": 0.27, "0 to 1.5 eV": 0.27}, "shares_at_the_fermi_level_percent": {"Ga 4p": 37, "Sn 5p": 16, "Ag 4d": 13, "Ga 4s": 9, "Sn 5s": 3, "the rest": 21}, "states_at_the_fermi_level_per_eV_per_atom_of_its_element": {"Ag 4d": 0.05, "Ga 4s": 0.1, "Ga 4p": 0.43, "Sn 5s": 0.08, "Sn 5p": 0.38}}, "structure": {"cell": {"a": 17.387, "b": 8.771, "c": 4.45, "beta": 103.22}, "sites": [["Ag", "8f", 0.0612, 0.1064, 0.0707], ["Ag", "8f", 0.1482, 0.3922, 0.1956], ["Ag", "8f", 0.2331, 0.1127, 0.208], ["Ga", "8f", 0.1421, 0.1862, 0.6431], ["Sn", "4e", 0, 0.6103, 0.25]], "relaxed_in": "r²SCAN", "starting_structure": "a calculated one from the Alexandria database"}, "ground_state": {"method": "r²SCAN", "program": "our DFT code", "energy_above_hull_meV_per_atom": 64, "magnetic_order": "none"}, "notes_on_the_results": {"notes": ["Within 1.5 eV of the Fermi level the density of states, per eV and atom and averaged over about 0.1 eV, is highest (0.37) at −1.40 eV. Within 1.5 eV of the Fermi level it is lowest (0.25) at −0.35 eV."]}, "run_times": {"this_property": ["Our DFT code, r²SCAN single point with density of states (18 atoms, 200 k-points, 1,215-point k-mesh for the density of states): 3.1 min on 16 vCPUs (Intel Xeon)."]}}